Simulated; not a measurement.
{"formula": "Ge2TeS", "space_group": "P2_1/m", "property": "band gap", "method": {"name": "HSE06, without phonons or spin–orbit coupling, but for the values that name the coupling", "program": "dft"}, "notes": ["HSE06's band edges were sought on its k-mesh, at points where the ground state's bands lie at or near their edges, and where its own levels pointed to a narrower gap. So a place that symmetry doesn't fix is usually taken from those bands, and is only rough.", "The change that spin–orbit coupling makes to the gap is from HSE06 made self-consistent with it.", "Coordinates of k are in the reciprocal axes of the conventional cell."], "structure": {"cell": {"a": 5.981, "b": 4.016, "c": 8.498, "beta": 98.33}, "sites": [["Ge", "2e", 0.226, 0.25, 0.4589], ["Ge", "2e", 0.2253, 0.25, 0.9159], ["Te", "2e", 0.7213, 0.25, 0.8564], ["S", "2e", 0.8316, 0.25, 0.3676]], "relaxed_in": "r²SCAN", "starting_structure": "a calculated one from the Alexandria database"}, "values": {"band_gap_eV": 0.86, "gap_type": "indirect", "valence_top_at": "near k = (0.33, 0, 0.14)", "conduction_bottom_at": "zone-boundary point k = (0.5, 0, −0.5)", "least_direct_gap_eV": 1.13, "least_direct_gap_at": "near k = (0.32, 0, −0.09)", "band_gap_with_spin_orbit_eV": 0.83, "least_direct_gap_with_spin_orbit_eV": 1.1}, "ground_state": {"method": "r²SCAN", "program": "dft", "energy_above_hull_meV_per_atom": 106, "band_gap_eV": 0.59, "band_gap_with_spin_orbit_eV": 0.58, "magnetic_order": "none"}, "notes_on_the_results": {"on_the_method": {"known_error": "In our tests on 27 semiconductors to which it gave under 1 eV, HSE06 missed the measured gap by 0.2 eV on average."}}, "run_times": {"this_property": ["HSE06 single point with band energies, 2 runs (8 atoms): 10 s (18 k-points, bands at 4 k-points) and 24 s (80 k-points, bands at 12 k-points) on 16 vCPUs (AMD EPYC).", "HSE06+SOC single point with band energies (8 atoms, 18 k-points, bands at 4 k-points): 77 s on 16 vCPUs (Intel Xeon).", "Together these used 30 vCPU-minutes."]}}